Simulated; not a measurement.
{"formula": "ScZrAl4", "space_group": "F-43m", "property": "plasma frequency and Fermi velocity", "method": {"name": "r²SCAN", "program": "The DFT code and BoltzTraP2 26.3.1", "known_error": "In our tests on 28 metals, its plasma frequencies missed the measured ones by 13% in the median and were mostly too high, most of all in the magnets Fe and FeSn, at 1.7 and 2.6 times the measured."}, "notes": ["BoltzTraP2 interpolated the bands from 73 irreducible k-points. The sums over the Fermi surface are at 300 K, without spin–orbit coupling. The plasma frequency is Drude's, unscreened. All electrons are taken to have one mean free path λ, which isn't calculated. Correlations that make electrons heavier are left out."], "values": {"plasma_frequency_eV": 2.77, "rms_fermi_velocity_1e5_m_per_s": 3.97, "resistivity_times_mean_free_path_1e-16_ohm_m2": 25.6}, "structure": {"cell": {"a": 7.523}, "sites": [["Sc", "4a", 0, 0, 0], ["Zr", "4c", 0.25, 0.25, 0.25], ["Al", "16e", 0.6249, 0.6249, 0.6249]], "relaxed_in": "r²SCAN", "starting_structure": "a calculated one from the Alexandria database"}, "ground_state": {"method": "r²SCAN", "program": "dft", "energy_above_hull_meV_per_atom": 2, "magnetic_order": "none"}, "notes_on_the_results": {"notes": ["On their own k-mesh, these sums have 0.33 states per eV and atom at the Fermi level."]}, "run_times": {"this_property": ["r²SCAN single point with band energies, 3 runs (6 atoms, 432 k-points): from 6 s (bands at 35 k-points) to 22 s (bands at 320 k-points) on 4 vCPUs (AMD EPYC), summing to 36 s.", "BoltzTraP2, band interpolation and Boltzmann transport, 2 runs (6 atoms): 5 s (5 bands, 73 irreducible k-points) and 6 s (4 bands, 35 irreducible k-points) on 4 vCPUs (AMD EPYC).", "Together these used 3.1 vCPU-minutes."]}}